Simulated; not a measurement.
{"formula": "Ca3Mg2Au2P4", "space_group": "P-3m1", "property": "plasma frequency and Fermi velocity", "method": {"name": "r²SCAN", "program": "The DFT code and BoltzTraP2 26.3.1", "known_error": "In our tests on 28 metals, its plasma frequencies missed the measured ones by 13% in the median and were mostly too high, most of all in the magnets Fe and FeSn, at 1.7 and 2.6 times the measured."}, "caution": "Some of these results are doubtful; see the notes after them.", "values": {"plasma_frequency_eV": null, "rms_fermi_velocity_1e5_m_per_s": null, "resistivity_times_mean_free_path_1e-16_ohm_m2": null}, "structure": {"cell": {"a": 4.253, "c": 14.888}, "sites": [["Ca", "1a", 0, 0, 0], ["Ca", "2c", 0, 0, 0.266], ["Mg", "2d", "1/3", "2/3", 0.4369], ["Au", "2d", "1/3", "2/3", 0.8673], ["P", "2d", "1/3", "2/3", 0.1342], ["P", "2d", "1/3", "2/3", 0.6148]], "relaxed_in": "r²SCAN", "starting_structure": "a calculated one, made by putting other elements into a structure from the Materials Project or the Crystallography Open Database and relaxing it with the learned potential PET-OMat"}, "ground_state": {"method": "r²SCAN", "program": "dft", "energy_above_hull_meV_per_atom": 2, "magnetic_order": "none"}, "notes_on_the_results": {"notes": ["The sums over the Fermi surface are at 300 K, without spin–orbit coupling. The plasma frequency is Drude's, unscreened. All electrons are taken to have one mean free path λ, which isn't calculated. Correlations that make electrons heavier are left out. The figures below failed a check, so they are only a guide, and aren't given as values.", "The plasma frequency is 0.65 eV in the ab plane and 0.03 along c, with a root mean square of 0.53. The root-mean-square velocity is 4.10 × 10⁵ m/s. On their own k-mesh, these sums have 0.014 states per eV and atom at the Fermi level.", "The resistivity times λ is 573 × 10⁻¹⁶ Ω m² in the ab plane and 65000 along c, with a harmonic mean of 856. A product of over 999 isn't given as a value, since it is only rough, and the k-mesh's noise can make it far too low.", "With under 0.02 states per eV and atom at the Fermi level the sums are unsure, since the k-meshes may miss or misjudge such small pockets of carriers. The valence and conduction bands overlap by next to nothing, if at all, so the number of carriers depends strongly on the temperature.", "These figures aren't quite converged: between the two densest k-meshes that were used, the lowest, the middle and the highest plasma frequency differ by 0.00, 0.03 and 0.03 eV, and their root mean square by 5%.", "A plasma frequency under 0.2 eV may be mostly the k-mesh's noise.", "These figures fail our check of the slopes at some points, where the interpolated ones are about 12% too shallow.", "The remaining notes are on the crystal's structure and ground state.", "The ground state's bands, in r²SCAN, touch or overlap only slightly, and that functional can close a real gap."]}, "run_times": {"this_property": ["r²SCAN single point with band energies (11 atoms, 144 k-points, bands at 54 k-points): 14 s on 4 vCPUs (AMD EPYC).", "r²SCAN single point with band energies, 25 runs (11 atoms, 144 k-points): from 13 s (bands at 320 k-points) to 46 s (bands at 1,599 k-points) on 16 vCPUs (AMD EPYC), summing to 13 min.", "BoltzTraP2, band interpolation and Boltzmann transport, 5 runs (11 atoms, 7 bands): from 3 s (54 irreducible k-points) to 33 s (2,156 irreducible k-points) on 4 vCPUs (AMD EPYC), summing to 49 s.", "BoltzTraP2, band interpolation and Boltzmann transport, 2 runs (11 atoms, 7 bands): 2.2 min (5,890 irreducible k-points) and 21 min (15,988 irreducible k-points) on 32 vCPUs.", "Together these used 16 vCPU-hours."]}}